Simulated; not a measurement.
{"formula": "Mg2Co3O8", "space_group": "P-1", "property": "surface energy and band edges", "of": {"face": "(0 1 1)", "termination": "O, with O at 0.22 Å and MgCo at 0.58 Å beneath it as cut"}, "method": {"name": "r²SCAN+U (U = 2.3 eV on Co) on a slab", "program": "dft", "known_error": "Magnets with a gap are untested, and on ten faces of other crystals ionisation energies were on average 0.8 eV too low in r²SCAN and 0.4 eV off in HSE06, and up to 1.7 and 1.1 too low. No slab in those tests had a U."}, "notes": ["The slab was started in the crystal's magnetic order, and no other was tried at the face.", "The band edges are the crystal's own, and leave out the face's states in the gap.", "The moments are sizes, for each element's outermost atoms, however deep those lie. Each is within a sphere whose radius is about 0.4 of its atom's shortest bond, so a change in that bond at the face changes the value by that alone.", "The cut breaks 7.6 Co–O (1.87 Å) and 7.6 Mg–O (2.05 Å) bonds per nm², for the two new faces together.", "In the slab's middle, the orbitals that have a U started from the crystal's own filling. Near its faces they went on from a thinner slab's, which had started from that too. The free atoms were slightly shaken. The outer ions' other fillings weren't searched, and one may lie lower.", "The slab is bare and stoichiometric. A learned potential (PET-OMat) chose its cut and starting positions, from which r²SCAN+U relaxed it, with its middle held. A reconstruction may have been missed.", "The remaining notes are on the crystal's structure and ground state.", "In our tests on oxides, the gap in r²SCAN with a U missed measured ones by 0.5 eV on average, and was about as often too wide as too narrow.", "r²SCAN+U can choose the wrong magnetic order, or give one to a crystal that really has none.", "With a U, an order of the d orbitals can distort a crystal far more than it really does."], "values": {"surface_energy_J_per_m2": 1.32, "ionisation_energy_eV": 7.01, "electron_affinity_eV": 5.49, "gap_at_face_eV": 1.24, "filled_surface_states_above_valence_top_eV": 0.29, "tensile_surface_stress_averaged_over_directions_N_per_m": 1.2, "outer_atoms_move_out_from_slab_middle_A": {"O": 0.07}, "moment_within_spheres_of_topmost_atoms_μB": {"Co": 0.55}, "their_moment_within_spheres_in_the_crystal_μB": {"Co": 0.8}}, "structure": {"cell": {"a": 4.752, "b": 5.6, "c": 5.744, "alpha": 61.2, "beta": 72.34, "gamma": 89.64}, "sites": [["Mg", "2i", 0.1602, 0.7207, 0.5518], ["Co", "1a", 0, 0, 0], ["Co", "2i", 0.4954, 0.2587, 0.9977], ["O", "2i", 0.0975, 0.6644, 0.2201], ["O", "2i", 0.1007, 0.1161, 0.2225], ["O", "2i", 0.4147, 0.1, 0.79], ["O", "2i", 0.4356, 0.5967, 0.7877]], "relaxed_in": "r²SCAN+U (U = 2.3 eV on Co)", "starting_structure": "a calculated one from the Materials Project", "slab": {"atoms": 130, "thickness_A": 24.0, "surface_cell": {"a": 4.75, "b": 11.12, "gamma": 96.9}}}, "ground_state": {"method": "r²SCAN+U", "program": "dft", "energy_above_hull_meV_per_atom": 90, "magnetic_order": "antiferromagnetic"}, "notes_on_the_results": {"notes": ["A calculation of the band edges in HSE06 failed.", "The remaining notes are on the crystal's structure and ground state.", "The crystal's relaxation began in space group C2/m with 13 atoms in the primitive cell, and didn't keep that symmetry.", "Another structure of this formula, one from the Materials Project in space group P6_3mc, lies 12 meV per atom below the crystal."]}, "run_times": {"this_property": ["The learned potential PET-OMat, first guess at the structure, which DFT may not use (26 atoms): 15 s on 4 vCPUs (AMD EPYC).", "The learned potential PET-OMat, screening and relaxations of candidate slabs, 4 runs: from 42 s (at most 96 atoms, 1 face) to 7.0 min (at most 200 atoms, 8 faces) on 16 vCPUs, summing to 14 min.", "r²SCAN+U relaxation in a fixed cell, 9 runs (spin-polarised): from 30 s (26 atoms, 60 k-points, 7 steps) to 11 min (130 atoms, 8 k-points, cell with vacuum, 6 steps) on 16 vCPUs, summing to 37 min.", "r²SCAN+U single point, 12 runs (spin-polarised): from 14 s (26 atoms, 60 k-points) to 6.5 min (130 atoms, 10 k-points, cell with vacuum) on 16 vCPUs (Intel Xeon), summing to 25 min.", "r²SCAN+U single point with band energies, 4 runs (spin-polarised): from 16 s (26 atoms, 30 k-points, bands at 1 k-point) to 22 min (130 atoms, 10 k-points, bands at 22 k-points, cell with vacuum) on 16 vCPUs (Intel Xeon), summing to 53 min.", "HSE06 single point with band energies (26 atoms, 30 k-points, bands at 6 k-points, spin-polarised): 3.0 min on 16 vCPUs (Intel Xeon).", "HSE06 single point, with its SCF unconverged (78 atoms, 6 k-points, spin-polarised, cell with vacuum): 24 min on 32 vCPUs (Intel Xeon).", "HSE06 single point, with its SCF unconverged, 2 runs (spin-polarised, cell with vacuum): 8.0 min (52 atoms, 9 k-points) and 37 min (78 atoms, 6 k-points) on 16 vCPUs (Intel Xeon).", "HSE06 single point (78 atoms, 6 k-points, spin-polarised, cell with vacuum): 4.1 h on 32 vCPUs (Intel Xeon).", "HSE06 single point (52 atoms, 9 k-points, spin-polarised, cell with vacuum): 98 min on 16 vCPUs (Intel Xeon).", "HSE06 single point, unfinished (78 atoms, 6 k-points, spin-polarised, cell with vacuum): 17 h on 16 vCPUs (Intel Xeon).", "Together these used 483 vCPU-hours.", "These runs were for 3 cuts of its faces together."]}}